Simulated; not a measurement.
{"formula": "InGaS3", "space_group": "Cmc2_1", "property": "point defect", "of": {"defect": "Ga vacancy"}, "method": {"name": "HSE06 supercell at one k-point, with the atoms held where r²SCAN+rVV10 left them after a search in PBEsol, and corrected for its size", "program": "VASP 6.6.1, with our DFT code for the band gap and the permittivities, and pydefect 0.10.1 for the correction", "known_error": "This sort of defect wasn't checked systematically, but donors' levels deeper than 0.1 eV were 0.3 eV from measured ones on average, and anion vacancies' 0.5 eV."}, "notes": ["Charges from +3 to −3 were calculated, in a supercell of 50 atoms whose images lie 9.7 Å apart. There, at one mean-value k-point, away from Γ, VASP relaxed 45 defect structures with PBEsol, and then, with r²SCAN+rVV10, the best at each charge that the defect held. A relaxation stops, often at its first step in the second functional, once it is predicted to gain under 4 meV more in the first or 8 meV in the second, and that gain is counted. One that runs out of steps may have up to 50 meV left. The size correction (after Kumagai and Oba) uses a static permittivity of 6.7 to 12.6 by axis.", "At a charge of −1 or above, the vacancy's holes can bond the anions around it in many ways. So further starting structures brought those anions together, or moved one towards the empty site. The most promising new structures, if any, were also relaxed in r²SCAN+rVV10, and count where it finds them clearly lower. A still lower one isn't ruled out.", "Only the nearest neighbours are listed, so longer bonds may be left out.", "The remaining notes are on the crystal's structure and ground state.", "The gap in r²SCAN+rVV10 is typically 20 to 30% too narrow, by our tests."], "caution": "Some of these results are doubtful; see the notes after them.", "values": {"host_band_gap_eV": 2.77, "stable_charges": [3, 1, -1, -3], "transition_levels": [{"charges": "+3/+1", "above_valence_band_eV": 0.81, "below_conduction_band_eV": 1.96}, {"charges": "+1/-1", "above_valence_band_eV": 1.71, "below_conduction_band_eV": 1.06}, {"charges": "-1/-3", "above_valence_band_eV": 1.9, "below_conduction_band_eV": 0.87}]}, "structure": {"cell": {"a": 3.763, "b": 19.235, "c": 6.157}, "sites": [["In", "4a", 0, 0.1667, 0], ["Ga", "4a", 0, 0.3856, 0.0555], ["S", "4a", 0, 0.0646, 0.7064], ["S", "4a", 0, 0.2797, 0.2402], ["S", "4a", 0, 0.3969, 0.6948]], "relaxed_in": "r²SCAN+rVV10", "starting_structure": "a calculated one from the Materials Project"}, "ground_state": {"method": "r²SCAN+rVV10", "program": "our DFT code", "energy_above_hull_meV_per_atom": 0, "magnetic_order": "none"}, "notes_on_the_results": {"notes": ["VASP then ran HSE06 on seven of the defect's structures and on the perfect cell, with the atoms held. Those are the states that were stable in r²SCAN or might become so, and the hybrid hasn't tested any other charge. The valence-band top is the perfect cell's highest level, moved by r²SCAN's step from its k-point to the true top, and the gap of 2.8 eV is HSE06's by our DFT code.", "As the Fermi level rises through the gap, the defect's charge goes from +3 to +1, then −1, then −3. (+3/+1) lies 0.81 eV above the valence-band top and 1.96 eV below the conduction-band bottom. It takes more than one electron at once (negative U), and there the charge +2 lies 0.20 eV higher. (+1/−1) lies 1.71 eV above the valence-band top and 1.06 eV below the conduction-band bottom. It takes more than one electron at once (negative U), and there the charge 0 lies 0.49 eV higher. (−1/−3) lies 1.90 eV above the valence-band top and 0.87 eV below the conduction-band bottom. It takes more than one electron at once (negative U), and there the charge −2 lies 0.24 eV higher.", "Counting from the valence-band top, the study from r²SCAN+rVV10's energies, in the same gap, has (+3/+1) at 0.70 eV; (+1/−1) at 1.59 eV; (−1/−3) at 1.80 eV.", "At a charge of −3, its 4 nearest S (at first 2.23 to 2.33 Å away) move by up to 0.6 Å outwards and 0.3 Å inwards. At a charge of −1, one S atom nearby moves 1.3 Å towards the site, and then has 1 S at 2.09 Å, while 2 other S atoms move 0.6 to 0.7 Å. At a charge of +1, one S atom nearby moves 2.9 Å, into the empty site, and then has 2 S at 2.09 Å. At a charge of +3, one S atom nearby moves 1.9 Å, into the empty site, and then has 2 S at 2.01 to 2.08 Å, while one other S atom moves 1.7 Å towards the site, and 4 atoms have between them formed 3 S–S bonds of 2.01 to 2.08 Å.", "HSE06 often makes so wide a gap too narrow, by a few tenths of an eV or, in the widest, by over 2 eV, so levels may lie further from one edge or both than is given, and one just inside the true gap may be missed."]}, "run_times": {"this_property": ["Our DFT code, r²SCAN single point, 2 runs (10 atoms): 9 s (40 k-points) and 22 s (200 k-points) on 4 vCPUs (AMD EPYC).", "Our DFT code, r²SCAN single point with band energies, 3 runs (10 atoms): from 12 s (40 k-points, bands at 14 k-points) to 25 s (40 k-points, bands at 63 k-points) on 4 vCPUs (AMD EPYC), summing to 50 s.", "Our DFT code, HSE06 single point with band energies (10 atoms, 48 k-points, bands at 4 k-points): 66 s on 16 vCPUs (AMD EPYC).", "Our DFT code, r²SCAN DFPT Γ-point phonons, permittivity and Born charges with their ground state (10 atoms, 60 k-points, further k-points of its own for the field's response): 38 s on 16 vCPUs (AMD EPYC).", "pydefect, finite-size charge corrections, 55 runs: 2 to 3 s each on 4 vCPUs, summing to 2.0 min.", "Its runs, timed or not, include those on the perfect crystal, and the semilocal search for the defect's structures."]}}